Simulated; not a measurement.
{"material": "amorphous Co₅₀Nb₂₀Ni₁₅Si₁₅", "nominal_atomic_percent": {"Co": 50.0, "Nb": 20.0, "Ni": 15.0, "Si": 15.0}, "how_its_cells_were_made": "The learned potential PET-OMat-S 1.0 cooled 4 melts of about 100 atoms (starting temperature 2000 to 2300 K) at 22 to 25 K/ps, with its pressure corrected to DFT's, to 45% of their starting temperature, and then to 300 K in a few ps. VASP, in r²SCAN at one k-point, with collinear spin from a ferromagnetic start, then relaxed each glass's atoms and volume at 0 K. So fast a quench leaves more disorder than a real glass has, and the composition may really crystallise or unmix.", "cell": "Number 4 of 4. One cell's values scatter about the glass's.", "atoms_in_the_cell": {"Co": 50, "Nb": 20, "Ni": 15, "Si": 15}, "structure": {"method": "A learned potential's quench, relaxed in r²SCAN by VASP.", "cubic_cell_side_angstrom": 10.71, "positions_angstrom": {"Co": [[0.96, 3.01, 6.46], [10.29, 4.94, 5.41], [1.58, 7.09, 10.25], [9.06, 0.51, 6.52], [9.0, 3.97, 1.14], [7.24, 7.24, 0.63], [4.42, 7.48, 5.71], [9.93, 7.79, 0.56], [7.03, 8.06, 9.0], [9.76, 7.79, 8.88], [5.29, 1.43, 1.83], [6.72, 0.05, 7.86], [9.39, 6.22, 2.15], [1.97, 1.19, 9.74], [5.83, 4.9, 0.36], [4.95, 1.63, 4.36], [10.68, 4.34, 2.83], [3.83, 0.08, 0.24], [2.57, 5.26, 3.46], [5.1, 9.5, 9.14], [10.35, 9.1, 5.23], [9.14, 1.99, 2.42], [2.31, 0.59, 7.19], [0.66, 6.98, 4.08], [6.51, 6.56, 6.63], [3.68, 5.15, 10.34], [8.95, 10.33, 8.8], [8.4, 9.47, 0.06], [2.0, 8.5, 6.01], [10.54, 7.17, 6.49], [8.13, 4.09, 3.53], [0.26, 9.67, 7.47], [0.67, 1.51, 3.31], [6.13, 5.78, 8.89], [7.87, 8.58, 2.41], [1.81, 0.23, 1.31], [5.94, 10.19, 3.27], [8.61, 6.06, 7.43], [7.44, 2.1, 5.82], [10.09, 10.47, 1.66], [9.28, 3.42, 7.15], [1.52, 3.67, 9.79], [5.05, 7.16, 10.52], [7.4, 3.52, 9.87], [3.6, 9.12, 2.31], [2.55, 9.54, 8.74], [6.51, 5.94, 4.26], [7.6, 0.39, 1.68], [6.57, 10.68, 5.56], [2.54, 5.54, 8.46]], "Nb": [[9.69, 2.53, 4.77], [8.54, 5.8, 9.97], [1.42, 9.89, 3.72], [4.13, 9.81, 5.07], [3.67, 2.6, 0.26], [8.47, 8.74, 6.88], [2.85, 3.11, 7.93], [0.08, 1.55, 8.35], [5.86, 9.47, 0.79], [8.63, 10.41, 4.07], [5.41, 7.46, 2.81], [8.75, 6.95, 4.53], [3.99, 7.39, 8.21], [5.03, 4.02, 2.71], [6.31, 1.17, 10.18], [0.19, 5.09, 8.14], [2.11, 5.84, 6.02], [0.47, 2.38, 0.91], [5.16, 2.02, 6.85], [0.49, 9.76, 10.15]], "Ni": [[8.95, 1.34, 10.62], [3.34, 6.66, 1.5], [6.89, 3.92, 7.53], [9.73, 3.43, 9.64], [2.56, 1.3, 4.94], [6.68, 8.4, 4.78], [5.09, 3.46, 9.09], [2.94, 2.65, 2.8], [5.92, 3.77, 5.13], [3.47, 3.5, 5.3], [2.18, 4.37, 1.3], [1.32, 8.5, 1.62], [4.57, 4.95, 7.06], [6.99, 2.98, 1.41], [0.11, 5.22, 0.18]], "Si": [[3.57, 0.53, 2.85], [7.95, 4.66, 5.71], [7.02, 1.9, 3.5], [1.06, 6.28, 1.9], [2.89, 7.57, 3.9], [7.23, 5.53, 2.08], [4.4, 5.49, 4.78], [5.83, 8.83, 6.95], [1.32, 7.64, 8.1], [3.24, 8.59, 0.08], [4.0, 0.76, 8.78], [8.04, 1.9, 8.29], [0.49, 0.58, 5.73], [10.09, 8.46, 2.86], [1.44, 3.52, 4.33]]}}, "density": {"method": "The volume that VASP's r²SCAN gave after the learned potential's quench.", "known_error": "Against 31 measured amorphous metals it was 3% high on average, and its root-mean-square error in a change was 9%.", "g_per_cm3": 8.25}}